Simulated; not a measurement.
{"series": "Li on Ga's site in different crystals", "what_changes": "the host, in order of its band gap", "about": "These values are gathered from the members' own records, and the series may have further members that aren't given here. A pair of members is compared in the methods that have both. The methods disagree on it if two put it in opposite orders, each by more than any stated margin, and it's otherwise too close to tell if one is within that margin. Signs are counted likewise. A percentage is null where the mean size is within the margin. Agreement between methods doesn't show that they're right.", "quantities": [{"quantity": "the donor level, at which it stops being positive, in eV below the conduction-band bottom", "methods_and_checks": ["Each member is one guest atom in a supercell at one k-point, corrected for the cell's size, and usually by a larger cell in r²SCAN, which in narrow gaps has four. With VASP its structures were searched for in PBEsol and relaxed in r²SCAN, with rVV10 where that is named. The hybrids HSE06 and DD-RSH-CAM, in our DFT code, start mainly from those and from each other's, and r²SCAN's levels are set against HSE06's band edges, so the three aren't independent. Spin–orbit coupling is left out. Where an element has several sites, members may be on different ones. A value that isn't settled is left out, and the members' own records have further doubts. On 104 measured levels r²SCAN was 14% of the gap off on average, which passed our mark. It missed on 3d metals on a site and in Ge. On 105 measured levels HSE06 was 13% of the gap off on average, which passed our mark. It missed on 3d metals on a site, on interstitials and in Ge. On 98 measured levels DD-RSH-CAM was 16% of the gap off on average, which passed our mark. It missed on 3d metals on a site, on interstitials, in Ge, on single acceptors, on interstitial hydrogen and on 3d metals. The tests of the method as it's run here weren't blind: the calculation, and our rules for which values count, were refined after results on those cases had been seen, though nothing was fitted to them. In earlier blind tests against measurement, all three passed our mark on hydrogen and missed it on single donors, and r²SCAN passed it on 3d metals and missed it on single acceptors. A level in the gap is never negative, so the tally of signs says nothing here."], "members": [{"member": "GaSb (F-43m)", "note": "None is counted, though there may be one, in each method."}, {"member": "GaAlSb2 (P-4m2)", "note": "None is counted, though there may be one, in each method."}, {"member": "GaAs (F-43m)", "note": "None is counted, though there may be one, in each method."}, {"member": "Ga7AlAs8 (F-43m)", "note": "None is counted, though there may be one, in each method."}, {"member": "Ga3AlAs4 (P-43m)", "note": "None was found in each method."}, {"member": "GaAlAs2 (P-4m2)", "note": "None is counted, though there may be one, in each method."}, {"member": "ZnInGaO4 (R3m)", "note": "It isn't settled in r²SCAN.", "HSE06": 2.43, "DD-RSH-CAM": 2.92}, {"member": "GaP (F-43m)", "note": "None is counted, though there may be one, in each method."}, {"member": "Ga3AlP4 (P-43m)", "note": "None is counted, though there may be one, in each method."}, {"member": "GaAl3P4 (P-43m)", "note": "It is (+4/0) in HSE06 and DD-RSH-CAM. It isn't settled in r²SCAN.", "HSE06": 2.15, "DD-RSH-CAM": 2.19}, {"member": "GaN (P6_3mc)", "note": "None is counted, though there may be one, in r²SCAN. It isn't settled in HSE06 and DD-RSH-CAM."}, {"member": "Ga2O3 (C2/m)", "note": "None is counted, though there may be one, in r²SCAN. It isn't settled in HSE06 and DD-RSH-CAM."}, {"member": "Ga2O3 (R-3c)", "note": "It is (+2/0) in r²SCAN. It is (+3/0) in HSE06 and DD-RSH-CAM.", "r²SCAN": 3.93, "HSE06": 3.94, "DD-RSH-CAM": 4.24}, {"member": "GaAl7N8 (Cm)", "note": "None is counted, though there may be one, in r²SCAN. In HSE06 and DD-RSH-CAM a state came from a start with a further trapped hole, which r²SCAN wasn't given.", "HSE06": 4.8, "DD-RSH-CAM": 4.94}], "agreement": {"margin": 0.05, "all methods": {"on_each_member's_sign": {"agree": 4, "disagree": 0}, "on_each_pair's_order": {"agree": 6, "disagree": 0}}, "DD-RSH-CAM against HSE06": {"on_each_member's_sign": {"agree": 4, "disagree": 0}, "on_each_pair's_order": {"agree": 6, "disagree": 0}, "mean_difference": 0.243, "mean_absolute_difference_as_percent_of_the_mean_size": 7.3, "mean_absolute_difference_in_changes_between_members_as_percent_of_their_mean_size": 16.0}}}, {"quantity": "the acceptor level, at which it turns negative, in eV above the valence-band top", "methods_and_checks": ["Each member is one guest atom in a supercell at one k-point, corrected for the cell's size, and usually by a larger cell in r²SCAN, which in narrow gaps has four. With VASP its structures were searched for in PBEsol and relaxed in r²SCAN, with rVV10 where that is named. The hybrids HSE06 and DD-RSH-CAM, in our DFT code, start mainly from those and from each other's, and r²SCAN's levels are set against HSE06's band edges, so the three aren't independent. Spin–orbit coupling is left out. Where an element has several sites, members may be on different ones. A value that isn't settled is left out, and the members' own records have further doubts. On 104 measured levels r²SCAN was 14% of the gap off on average, which passed our mark. It missed on 3d metals on a site and in Ge. On 105 measured levels HSE06 was 13% of the gap off on average, which passed our mark. It missed on 3d metals on a site, on interstitials and in Ge. On 98 measured levels DD-RSH-CAM was 16% of the gap off on average, which passed our mark. It missed on 3d metals on a site, on interstitials, in Ge, on single acceptors, on interstitial hydrogen and on 3d metals. The tests of the method as it's run here weren't blind: the calculation, and our rules for which values count, were refined after results on those cases had been seen, though nothing was fitted to them. In earlier blind tests against measurement, all three passed our mark on hydrogen and missed it on single donors, and r²SCAN passed it on 3d metals and missed it on single acceptors. A level in the gap is never negative, so the tally of signs says nothing here."], "members": [{"member": "GaSb (F-43m)", "note": "A hydrogen-like model gives it in r²SCAN+rVV10 and DD-RSH-CAM. It isn't settled in HSE06.", "r²SCAN+rVV10": 0.02, "DD-RSH-CAM": 0.02}, {"member": "GaAlSb2 (P-4m2)", "note": "A hydrogen-like model gives it in r²SCAN+rVV10. It isn't settled in HSE06 and DD-RSH-CAM.", "r²SCAN+rVV10": 0.02}, {"member": "GaAs (F-43m)", "note": "A hydrogen-like model gives it in r²SCAN. It isn't settled in HSE06 and DD-RSH-CAM.", "r²SCAN": 0.03}, {"member": "Ga7AlAs8 (F-43m)", "note": "A hydrogen-like model gives it in r²SCAN. It isn't settled in HSE06 and DD-RSH-CAM.", "r²SCAN": 0.04}, {"member": "Ga3AlAs4 (P-43m)", "note": "It is probably shallower than is given in r²SCAN. A spread carrier makes it less sure in HSE06 and DD-RSH-CAM.", "r²SCAN": 0.04, "HSE06": 0.15, "DD-RSH-CAM": 0.21}, {"member": "GaAlAs2 (P-4m2)", "note": "A spread carrier makes it less sure in HSE06 and DD-RSH-CAM. It isn't settled in r²SCAN.", "HSE06": 0.25, "DD-RSH-CAM": 0.33}, {"member": "ZnInGaO4 (R3m)", "note": "It isn't settled in r²SCAN.", "HSE06": 0.77, "DD-RSH-CAM": 2.06}, {"member": "GaP (F-43m)", "note": "It is probably shallower than is given in r²SCAN. A spread carrier makes it less sure in HSE06 and DD-RSH-CAM.", "r²SCAN": 0.06, "HSE06": 0.2, "DD-RSH-CAM": 0.27}, {"member": "Ga3AlP4 (P-43m)", "note": "A spread carrier makes it less sure in HSE06 and DD-RSH-CAM. It isn't settled in r²SCAN.", "HSE06": 0.28, "DD-RSH-CAM": 0.37}, {"member": "GaAl3P4 (P-43m)", "note": "It isn't settled in r²SCAN.", "HSE06": 0.47, "DD-RSH-CAM": 0.59}, {"member": "Ga2O3 (R-3c)", "note": "It is (0/−2) in HSE06 and DD-RSH-CAM. It isn't settled in r²SCAN.", "HSE06": 1.45, "DD-RSH-CAM": 2.32}, {"member": "GaAl7N8 (Cm)", "note": "It isn't settled in r²SCAN. In HSE06 and DD-RSH-CAM a state came from a start with a further trapped hole, which r²SCAN wasn't given.", "HSE06": 1.03, "DD-RSH-CAM": 1.71}], "agreement": {"margin": 0.05, "all methods": {"on_each_member's_sign": {"agree": 7, "disagree": 0, "too_close_to_tell": 2}, "on_each_pair's_order": {"agree": 24, "disagree": 1, "too_close_to_tell": 3}}, "HSE06 against DD-RSH-CAM": {"on_each_member's_sign": {"agree": 8, "disagree": 0}, "on_each_pair's_order": {"agree": 24, "disagree": 1, "too_close_to_tell": 3}, "mean_difference": -0.407, "mean_absolute_difference_as_percent_of_the_mean_size": 41.5, "mean_absolute_difference_in_changes_between_members_as_percent_of_their_mean_size": 51.4}, "r²SCAN against DD-RSH-CAM": {"on_each_member's_sign": {"agree": 1, "disagree": 0, "too_close_to_tell": 1}, "on_each_pair's_order": {"agree": 0, "disagree": 0, "too_close_to_tell": 1}, "mean_difference": -0.19, "mean_absolute_difference_as_percent_of_the_mean_size": 79.2, "mean_absolute_difference_in_changes_between_members_as_percent_of_their_mean_size": 66.7}}}, {"quantity": "formation energy from the elements at 0 K, with the Fermi level in mid-gap, in eV", "methods_and_checks": ["The guest comes from its element at 0 K, and any atom that it replaces returns to its own, so no compound limits their chemical potentials. The Fermi level is in the middle of HSE06's gap, and each method has its own lowest charge there. The elements have r²SCAN's structures and magnetic orders in each method, but for weak moments and moves worth under 0.05 eV, and any change that r²SCAN found in a larger supercell is added in each. Unless it's noted otherwise, the r²SCAN and rev-vdW-DF2 values are VASP's, shifted by our DFT code's difference from it on single points in r²SCAN. The HSE06 value comes from the same code and supercells as its levels, with no dispersion forces. The rev-vdW-DF2 value comes from single points in VASP on r²SCAN's structures and spins, at each charge within 0.5 eV of the lowest in r²SCAN. HSE06's and rev-vdW-DF2's formation energies haven't been checked against measurements."], "members": [{"member": "GaSb (F-43m)", "r²SCAN+rVV10": 0.37, "HSE06": 0.44, "rev-vdW-DF2": 0.15}, {"member": "GaAlSb2 (P-4m2)", "r²SCAN+rVV10": 0.58, "HSE06": 0.62, "rev-vdW-DF2": 0.42}, {"member": "GaAs (F-43m)", "r²SCAN": 0.75, "HSE06": 0.97, "rev-vdW-DF2": 0.56}, {"member": "Ga7AlAs8 (F-43m)", "r²SCAN": 0.75, "HSE06": 0.96, "rev-vdW-DF2": 0.56}, {"member": "Ga3AlAs4 (P-43m)", "r²SCAN": 0.69, "HSE06": 0.89, "rev-vdW-DF2": 0.52}, {"member": "GaAlAs2 (P-4m2)", "r²SCAN": 0.77, "HSE06": 0.94, "rev-vdW-DF2": 0.6}, {"member": "ZnInGaO4 (R3m)", "r²SCAN": 3.32, "HSE06": 3.58}, {"member": "GaP (F-43m)", "r²SCAN": 0.96, "HSE06": 1.1, "rev-vdW-DF2": 0.67}, {"member": "Ga3AlP4 (P-43m)", "r²SCAN": 1.19, "HSE06": 1.32, "rev-vdW-DF2": 0.92}, {"member": "GaAl3P4 (P-43m)", "r²SCAN": 1.65, "HSE06": 1.74, "rev-vdW-DF2": 1.4}, {"member": "GaN (P6_3mc)", "r²SCAN": 2.9, "rev-vdW-DF2": 2.62}, {"member": "Ga2O3 (R-3c)", "r²SCAN": 2.52, "HSE06": 2.51, "rev-vdW-DF2": 2.27}, {"member": "GaAl7N8 (Cm)", "note": "In HSE06 and DD-RSH-CAM a state came from a start with a further trapped hole, which r²SCAN wasn't given.", "r²SCAN": 2.21, "HSE06": 2.22, "rev-vdW-DF2": 1.94}], "agreement": {"margin": 0.1, "all methods": {"on_each_member's_sign": {"agree": 13, "disagree": 0}, "on_each_pair's_order": {"agree": 65, "disagree": 0, "too_close_to_tell": 8}}, "rev-vdW-DF2 against HSE06": {"on_each_member's_sign": {"agree": 11, "disagree": 0}, "on_each_pair's_order": {"agree": 47, "disagree": 0, "too_close_to_tell": 8}, "mean_difference": -0.336, "mean_absolute_difference_as_percent_of_the_mean_size": 27.0, "mean_absolute_difference_in_changes_between_members_as_percent_of_their_mean_size": 12.1}, "r²SCAN against HSE06": {"on_each_member's_sign": {"agree": 10, "disagree": 0}, "on_each_pair's_order": {"agree": 39, "disagree": 0, "too_close_to_tell": 6}, "mean_difference": -0.142, "mean_absolute_difference_as_percent_of_the_mean_size": 8.9, "mean_absolute_difference_in_changes_between_members_as_percent_of_their_mean_size": 10.8}, "r²SCAN+rVV10 against HSE06": {"on_each_member's_sign": {"agree": 2, "disagree": 0}, "on_each_pair's_order": {"agree": 1, "disagree": 0}, "mean_difference": -0.055, "mean_absolute_difference_as_percent_of_the_mean_size": 10.4, "mean_absolute_difference_in_changes_between_members_as_percent_of_their_mean_size": 16.7}}}]}